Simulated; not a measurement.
{"formula": "BaAuScSe3", "space_group": "Cmcm", "property": "spin–orbit splittings at the band edges", "method": {"name": "r²SCAN with spin–orbit coupling", "program": "dft", "known_error": "In our tests on 11 semiconductors with no atom heavier than tellurium, r²SCAN's split-off energies were typically 5% under the measured ones (in Carrier and Wei, arXiv:cond-mat/0403409), while its gaps are usually too narrow, and its spin splittings have had only one test against measurement (Sakano et al., arXiv:1205.3005)."}, "notes": ["The bands, and so the gap, were made self-consistent with spin–orbit coupling, with no atom moved.", "The crystal has an inversion, which with time reversal keeps every level twofold, so no band's spins are split.", "Coordinates of k are in the reciprocal axes of the conventional cell."], "caution": "Some of these results are doubtful; see the notes after them.", "structure": {"cell": {"a": 4.113, "b": 13.978, "c": 10.422}, "sites": [["Ba", "4c", 0, 0.247, 0.25], ["Au", "4c", 0, 0.5422, 0.25], ["Sc", "4a", 0, 0, 0], ["Se", "4c", 0, 0.925, 0.25], ["Se", "8f", 0, 0.3674, 0.5385]], "relaxed_in": "r²SCAN+rVV10", "starting_structure": "a calculated one from the Alexandria database"}, "values": {"r²SCAN_gap_without_the_coupling_eV": 1.11, "r²SCAN_gap_with_the_coupling_eV": 1.06, "valence_top_at": "Γ", "conduction_bottom_at": "zone-boundary point k = (0, 1, 0)", "valence_spin_splitting_meV": 0, "valence_spin_splitting_coefficient_α_eV_Å": 0, "conduction_spin_splitting_meV": 0, "conduction_spin_splitting_coefficient_α_eV_Å": 0}, "ground_state": {"method": "r²SCAN+rVV10", "program": "dft", "energy_above_hull_meV_per_atom": 65, "magnetic_order": "none"}, "notes_on_the_results": {"notes": ["Without the coupling, the valence edge at Γ has three levels within 432 meV. With it, the second pair of levels there lies 183 meV lower than the first, and the third 510 meV lower. The closest fit to one threefold level has a split-off energy of 232 meV. That doesn't count as a value, since levels so far apart may be unrelated, and fit by chance.", "Without the coupling, the conduction edge isn't a threefold level that lies clear of the other bands, so it gets no split-off energy.", "The remaining notes are on the crystal's structure and ground state.", "At its size, the gap in r²SCAN+rVV10 is typically 20 to 40% too narrow, by our tests, and can be under half the real one."]}, "run_times": {"this_property": ["r²SCAN single point, 2 runs (12 atoms): 11 s (48 k-points) and 20 s (144 k-points) on 4 vCPUs (AMD EPYC).", "r²SCAN single point with band energies, 2 runs (12 atoms, 48 k-points): 12 s (bands at 8 k-points) and 25 s (bands at 52 k-points) on 4 vCPUs (AMD EPYC).", "r²SCAN+SOC single point with band energies (12 atoms, 48 k-points, with a search for the band edges over many further k-points): 21 s on 16 vCPUs (AMD EPYC).", "Together these used 10 vCPU-minutes."]}}